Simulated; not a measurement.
{"formula": "CoSb3", "space_group": "Im-3", "property": "the band gap in LAK, TASK, mTASK or HLE17, semilocal stand-ins for a hybrid", "method": {"name": "a meta-GGA made for gaps, starting from the crystal as relaxed in r²SCAN", "program": "VASP 6.6.1", "settings": {"functional": "LAK"}, "run_in": "LAK", "in_general": "Each meta-GGA is self-consistent on the ground state's structure and magnetic order, without spin–orbit coupling. In our tests against measured gaps, mean errors for s–p semiconductors and wide-gap insulators were: TASK +0.1 and −0.5 eV, mTASK +0.4 and +0.5, LAK −0.2 and −2.4, HLE17 −0.3 and −1.7, and r²SCAN −0.6 and −2.5. All were low for oxides with empty d shells, and TASK averaged −0.7 in oxides and fluorides. VASP gives the levels, and our own scripts find the band edges. Any check in GPAW calls Libxc through a wrapper of our own for LAK and HLE17, and makes some of its PAW files afresh."}, "values": {"band_gap_in_LAK_in_eV": 0.64, "excess_of_the_least_direct_gap_over_the_band_gap_in_LAK_in_eV": 0}, "structure": {"cell": {"a": 9.056}, "sites": [["Co", "8c", 0.25, 0.25, 0.25], ["Sb", "24g", 0, 0.1586, 0.334]], "relaxed_in": "r²SCAN", "starting_structure": "a measured one from the Crystallography Open Database"}, "notes_on_the_results": {"notes": ["Band gap in LAK, by VASP, on the structure that r²SCAN gave: 0.64 eV, direct, at Γ.", "Band gap in r²SCAN itself, by our DFT code in the ground state: 0.43 eV, direct, at Γ."]}, "run_times": {"this_calculation": ["VASP, LAK ground state and band-edge search (16 atoms, 4×4×4 k-mesh): 13 min on 16 vCPUs (AMD EPYC)."]}}